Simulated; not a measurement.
{"series": "on bare Rh(111): MCl₄ dissociates at its bond to Cl", "what_changes": "the central atom M", "about": "These values are gathered from the members' own records, and the series may have further members that aren't given here. A pair of members is compared in the methods that have both. The methods disagree on it if two put it in opposite orders, each by more than any stated margin, and it's otherwise too close to tell if one is within that margin. Signs are counted likewise. A percentage is null where the mean size is within the margin. Agreement between methods doesn't show that they're right.", "quantities": [{"quantity": "the barrier from the lowest earlier minimum on the surface to the saddle, in eV", "methods_and_checks": ["Plane-wave PAW DFT on slabs in the DFT code, with no zero-point terms. A learned potential proposed the structures, r²SCAN+rVV10 converged them, and any other method is a single point on those. This sort of step missed our check against measurements. Against 10 barriers from the gas to the dissociation of H₂, CH₄ and NH₃ on elemental metals, derived from experiments, r²SCAN+rVV10 was off by 0.34 eV on average (55% of their mean size), and too low in 9. Of 24 differences over 0.3 eV between those cases, r²SCAN+rVV10 had the right sign in 24, and was off by 0.26 eV (35%) on average. Most of the references are for a rigid face, where ours relaxes. That of H₂ on Ru is on the way in from the gas, where ours is a later saddle. No precursor was checked. RPBE has no dispersion term, so can put a state that dispersion binds, as it does a large adsorbed molecule, far too high. The methods' agreement is therefore also counted without it."], "members": [{"member": "Hf", "note": "Its own record lists a doubt.", "r²SCAN+rVV10": 0.16, "rev-vdW-DF2": 0.15, "RPBE": 0.25}, {"member": "Si", "note": "Its own record lists a doubt.", "r²SCAN+rVV10": 0.29, "rev-vdW-DF2": 0.3, "RPBE": 0.57}, {"member": "Ti", "note": "Its own record lists a doubt.", "r²SCAN+rVV10": 0.19, "rev-vdW-DF2": 0.14, "RPBE": -0.12}], "agreement": {"margin": 0.03, "all methods but RPBE": {"on_each_member's_sign": {"agree": 3, "disagree": 0}, "on_each_pair's_order": {"agree": 2, "disagree": 0, "too_close_to_tell": 1}}, "all methods": {"on_each_member's_sign": {"agree": 2, "disagree": 1}, "on_each_pair's_order": {"agree": 2, "disagree": 0, "too_close_to_tell": 1}}, "rev-vdW-DF2 against r²SCAN+rVV10": {"on_each_member's_sign": {"agree": 3, "disagree": 0}, "on_each_pair's_order": {"agree": 2, "disagree": 0, "too_close_to_tell": 1}, "mean_difference": -0.0167, "mean_absolute_difference_as_percent_of_the_mean_size": 10.9, "mean_absolute_difference_in_changes_between_members_as_percent_of_their_mean_size": 46.2}, "RPBE against r²SCAN+rVV10": {"on_each_member's_sign": {"agree": 2, "disagree": 1}, "on_each_pair's_order": {"agree": 2, "disagree": 0, "too_close_to_tell": 1}, "mean_difference": 0.02, "mean_absolute_difference_as_percent_of_the_mean_size": 106.2, "mean_absolute_difference_in_changes_between_members_as_percent_of_their_mean_size": 453.8}}}, {"quantity": "the largest rise on the whole way from the reactants to the products, any desorption included, in eV", "methods_and_checks": ["Plane-wave PAW DFT on slabs in the DFT code, with no zero-point terms. A learned potential proposed the structures, r²SCAN+rVV10 converged them, and any other method is a single point on those. This sort of step missed our check against measurements. Against 10 barriers from the gas to the dissociation of H₂, CH₄ and NH₃ on elemental metals, derived from experiments, r²SCAN+rVV10 was off by 0.34 eV on average (55% of their mean size), and too low in 9. Of 24 differences over 0.3 eV between those cases, r²SCAN+rVV10 had the right sign in 24, and was off by 0.26 eV (35%) on average. Most of the references are for a rigid face, where ours relaxes. That of H₂ on Ru is on the way in from the gas, where ours is a later saddle. No precursor was checked. RPBE has no dispersion term, so can put a state that dispersion binds, as it does a large adsorbed molecule, far too high. The methods' agreement is therefore also counted without it."], "members": [{"member": "Hf", "note": "Its own record lists a doubt.", "r²SCAN+rVV10": 0.16, "rev-vdW-DF2": 0.15, "RPBE": 0.25}, {"member": "Si", "note": "Its own record lists a doubt.", "r²SCAN+rVV10": 0.29, "rev-vdW-DF2": 0.3, "RPBE": 1.27}, {"member": "Ti", "note": "Its own record lists a doubt.", "r²SCAN+rVV10": 0.19, "rev-vdW-DF2": 0.14, "RPBE": 0.0}], "agreement": {"margin": 0.03, "all methods but RPBE": {"on_each_member's_sign": {"agree": 3, "disagree": 0}, "on_each_pair's_order": {"agree": 2, "disagree": 0, "too_close_to_tell": 1}}, "all methods": {"on_each_member's_sign": {"agree": 2, "disagree": 0, "too_close_to_tell": 1}, "on_each_pair's_order": {"agree": 2, "disagree": 0, "too_close_to_tell": 1}}, "rev-vdW-DF2 against r²SCAN+rVV10": {"on_each_member's_sign": {"agree": 3, "disagree": 0}, "on_each_pair's_order": {"agree": 2, "disagree": 0, "too_close_to_tell": 1}, "mean_difference": -0.0167, "mean_absolute_difference_as_percent_of_the_mean_size": 10.9, "mean_absolute_difference_in_changes_between_members_as_percent_of_their_mean_size": 46.2}, "RPBE against r²SCAN+rVV10": {"on_each_member's_sign": {"agree": 2, "disagree": 0, "too_close_to_tell": 1}, "on_each_pair's_order": {"agree": 2, "disagree": 0, "too_close_to_tell": 1}, "mean_difference": 0.293, "mean_absolute_difference_as_percent_of_the_mean_size": 196.9, "mean_absolute_difference_in_changes_between_members_as_percent_of_their_mean_size": 900.0}}}, {"quantity": "the saddle's energy from the gas, in eV", "methods_and_checks": ["Plane-wave PAW DFT on slabs in the DFT code, with no zero-point terms. A learned potential proposed the structures, r²SCAN+rVV10 converged them, and any other method is a single point on those. This sort of step missed our check against measurements. Against 10 barriers from the gas to the dissociation of H₂, CH₄ and NH₃ on elemental metals, derived from experiments, r²SCAN+rVV10 was off by 0.34 eV on average (55% of their mean size), and too low in 9. Of 24 differences over 0.3 eV between those cases, r²SCAN+rVV10 had the right sign in 24, and was off by 0.26 eV (35%) on average. Most of the references are for a rigid face, where ours relaxes. That of H₂ on Ru is on the way in from the gas, where ours is a later saddle. No precursor was checked. RPBE has no dispersion term, so can put a state that dispersion binds, as it does a large adsorbed molecule, far too high. The methods' agreement is therefore also counted without it."], "members": [{"member": "Hf", "note": "Its own record lists a doubt.", "r²SCAN+rVV10": -2.52, "rev-vdW-DF2": -1.98, "RPBE": -0.05}, {"member": "Si", "note": "Its own record lists a doubt.", "r²SCAN+rVV10": -0.49, "rev-vdW-DF2": -0.21, "RPBE": 1.27}, {"member": "Ti", "note": "Its own record lists a doubt.", "r²SCAN+rVV10": -2.77, "rev-vdW-DF2": -2.2, "RPBE": -0.38}], "agreement": {"margin": 0.03, "all methods but RPBE": {"on_each_member's_sign": {"agree": 3, "disagree": 0}, "on_each_pair's_order": {"agree": 3, "disagree": 0}}, "all methods": {"on_each_member's_sign": {"agree": 2, "disagree": 1}, "on_each_pair's_order": {"agree": 3, "disagree": 0}}, "rev-vdW-DF2 against r²SCAN+rVV10": {"on_each_member's_sign": {"agree": 3, "disagree": 0}, "on_each_pair's_order": {"agree": 3, "disagree": 0}, "mean_difference": 0.463, "mean_absolute_difference_as_percent_of_the_mean_size": 24.0, "mean_absolute_difference_in_changes_between_members_as_percent_of_their_mean_size": 12.7}, "RPBE against r²SCAN+rVV10": {"on_each_member's_sign": {"agree": 2, "disagree": 1}, "on_each_pair's_order": {"agree": 3, "disagree": 0}, "mean_difference": 2.21, "mean_absolute_difference_as_percent_of_the_mean_size": 114.5, "mean_absolute_difference_in_changes_between_members_as_percent_of_their_mean_size": 31.1}}}, {"quantity": "the adsorption energy, in eV", "methods_and_checks": ["Plane-wave PAW DFT on slabs in the DFT code, with no zero-point terms. A learned potential proposed the structures, r²SCAN+rVV10 converged them, and any other method is a single point on those. This sort of step missed our check against measurements. Against 10 barriers from the gas to the dissociation of H₂, CH₄ and NH₃ on elemental metals, derived from experiments, r²SCAN+rVV10 was off by 0.34 eV on average (55% of their mean size), and too low in 9. Of 24 differences over 0.3 eV between those cases, r²SCAN+rVV10 had the right sign in 24, and was off by 0.26 eV (35%) on average. Most of the references are for a rigid face, where ours relaxes. That of H₂ on Ru is on the way in from the gas, where ours is a later saddle. No precursor was checked. RPBE has no dispersion term, so can put a state that dispersion binds, as it does a large adsorbed molecule, far too high. The methods' agreement is therefore also counted without it."], "members": [{"member": "Hf", "note": "Its own record lists a doubt.", "r²SCAN+rVV10": -2.68, "rev-vdW-DF2": -2.13, "RPBE": -0.3}, {"member": "Si", "note": "Its own record lists a doubt.", "r²SCAN+rVV10": -0.78, "rev-vdW-DF2": -0.51, "RPBE": 0.69}, {"member": "Ti", "note": "Its own record lists a doubt.", "r²SCAN+rVV10": -2.97, "rev-vdW-DF2": -2.34, "RPBE": -0.25}], "agreement": {"margin": 0.03, "all methods but RPBE": {"on_each_member's_sign": {"agree": 3, "disagree": 0}, "on_each_pair's_order": {"agree": 3, "disagree": 0}}, "all methods": {"on_each_member's_sign": {"agree": 2, "disagree": 1}, "on_each_pair's_order": {"agree": 2, "disagree": 1}}, "rev-vdW-DF2 against r²SCAN+rVV10": {"on_each_member's_sign": {"agree": 3, "disagree": 0}, "on_each_pair's_order": {"agree": 3, "disagree": 0}, "mean_difference": 0.483, "mean_absolute_difference_as_percent_of_the_mean_size": 22.6, "mean_absolute_difference_in_changes_between_members_as_percent_of_their_mean_size": 16.4}, "RPBE against r²SCAN+rVV10": {"on_each_member's_sign": {"agree": 2, "disagree": 1}, "on_each_pair's_order": {"agree": 2, "disagree": 1}, "mean_difference": 2.19, "mean_absolute_difference_as_percent_of_the_mean_size": 102.2, "mean_absolute_difference_in_changes_between_members_as_percent_of_their_mean_size": 57.1}}}, {"quantity": "the reaction energy, in eV", "methods_and_checks": ["Plane-wave PAW DFT on slabs in the DFT code, with no zero-point terms. A learned potential proposed the structures, r²SCAN+rVV10 converged them, and any other method is a single point on those. This sort of step missed our check against measurements. Against 10 barriers from the gas to the dissociation of H₂, CH₄ and NH₃ on elemental metals, derived from experiments, r²SCAN+rVV10 was off by 0.34 eV on average (55% of their mean size), and too low in 9. Of 24 differences over 0.3 eV between those cases, r²SCAN+rVV10 had the right sign in 24, and was off by 0.26 eV (35%) on average. Most of the references are for a rigid face, where ours relaxes. That of H₂ on Ru is on the way in from the gas, where ours is a later saddle. No precursor was checked. RPBE has no dispersion term, so can put a state that dispersion binds, as it does a large adsorbed molecule, far too high. The methods' agreement is therefore also counted without it."], "members": [{"member": "Hf", "note": "Its own record lists a doubt.", "r²SCAN+rVV10": -2.62, "rev-vdW-DF2": -2.08, "RPBE": -0.21}, {"member": "Si", "note": "Its own record lists a doubt.", "r²SCAN+rVV10": -2.78, "rev-vdW-DF2": -2.35, "RPBE": -0.68}, {"member": "Ti", "note": "Its own record lists a doubt.", "r²SCAN+rVV10": -3.0, "rev-vdW-DF2": -2.43, "RPBE": -0.6}], "agreement": {"margin": 0.03, "all methods but RPBE": {"on_each_member's_sign": {"agree": 3, "disagree": 0}, "on_each_pair's_order": {"agree": 3, "disagree": 0}}, "all methods": {"on_each_member's_sign": {"agree": 3, "disagree": 0}, "on_each_pair's_order": {"agree": 2, "disagree": 1}}, "rev-vdW-DF2 against r²SCAN+rVV10": {"on_each_member's_sign": {"agree": 3, "disagree": 0}, "on_each_pair's_order": {"agree": 3, "disagree": 0}, "mean_difference": 0.513, "mean_absolute_difference_as_percent_of_the_mean_size": 18.3, "mean_absolute_difference_in_changes_between_members_as_percent_of_their_mean_size": 36.8}, "RPBE against r²SCAN+rVV10": {"on_each_member's_sign": {"agree": 3, "disagree": 0}, "on_each_pair's_order": {"agree": 2, "disagree": 1}, "mean_difference": 2.3, "mean_absolute_difference_as_percent_of_the_mean_size": 82.3, "mean_absolute_difference_in_changes_between_members_as_percent_of_their_mean_size": 81.6}}}]}